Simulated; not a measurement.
{"formula": "TiNb(PO4)3", "space_group": "R3c", "property": "orbital make-up of the electronic states", "method": {"name": "r²SCAN, with Löwdin's projections of the states", "program": "our DFT code", "known_error": "In our tests on 61 crystals, our DFT code and VASP agreed within 0.05 eV on a centre and 1 point on a share nine times in ten, but another choice of orbitals often changes a share by 10 to 60% of itself, and typically moves a centre by 0.1 eV, or by 0.3 for an early metal's d and 0.7 for a metal's p."}, "notes": ["Our DFT code projects the states on free atoms' orbitals, made orthogonal by Löwdin's method, and our own script averages over energy, so counts and shares are approximate.", "A shell's centre is the mean energy of the middle 80% of its filled states, over all its element's atoms, and its marks are the means around their 10% and 90% points. Its count includes its share of the bonds, so a formally empty shell has one too.", "What a shell has below the lowest energy that is counted, as in the 2s bands of N, O and F, is left out, so its count can be short.", "Energies are from the valence-band top, and states are counted down to −12 eV. A shell may have gaps between its marks, so its centre is a mean and needn't be a level. Weight in a distant band can pull a mark far out, and the centre too.", "The shares of the highest filled and the lowest empty state are means over any states that are degenerate with them. Those within 0.3 eV can differ, since a flatter band nearby can outweigh that state.", "The rest of the states lies in shells that aren't named, such as most elements' outer s, or in no orbital, as between the atoms. Most metals' empty p shells aren't projected on, so their neighbours' counts and shares take in part of that weight.", "The remaining notes are on the crystal's structure and ground state.", "In a wide-gap oxide of Ti, V, Nb, Ta, Mo or W, the gap in r²SCAN is typically 0 to 15% below the measured edge of absorption, by our tests."], "values": {"filled_shells": {"Ti 3d": {"electrons_per_atom": 1.9, "centre_eV": -3.89, "lower_mark_eV": -7.0, "upper_mark_eV": -1.3}, "Nb 4d": {"electrons_per_atom": 2.5, "centre_eV": -4.68, "lower_mark_eV": -8.5, "upper_mark_eV": -1.8}, "P 3p": {"electrons_per_atom": 1.0, "centre_eV": -5.22, "lower_mark_eV": -6.7, "upper_mark_eV": -2.2}, "O 2p": {"electrons_per_atom": 5.0, "centre_eV": -2.95, "lower_mark_eV": -6.6, "upper_mark_eV": -0.5}}, "shares_within_0.3_eV_of_the_valence_band_top_percent": {"O 2p": 98, "the rest": 1}, "shares_within_0.3_eV_of_the_conduction_band_bottom_percent": {"Ti 3d": 58, "Nb 4d": 20, "O 2p": 14, "P 3p": 4, "the rest": 4}, "shares_of_the_highest_filled_state_percent": {"O 2p": 99, "the rest": 1}, "shares_of_the_lowest_empty_state_percent": {"Ti 3d": 53, "Nb 4d": 26, "O 2p": 11, "P 3p": 6, "the rest": 5}}, "structure": {"cell": {"a": 8.625, "c": 22.028}, "sites": [["Ti", "6a", 0, 0, 0.0001], ["Nb", "6a", 0, 0, 0.2186], ["P", "18b", 0.0078, 0.2852, 0.1079], ["O", "18b", 0.0283, 0.2015, 0.7666], ["O", "18b", 0.0336, 0.1981, 0.0522], ["O", "18b", 0.1647, 0.4705, 0.8313], ["O", "18b", 0.1697, 0.4694, 0.1175]], "relaxed_in": "r²SCAN", "starting_structure": "a calculated one from the Materials Project"}, "ground_state": {"method": "r²SCAN", "program": "our DFT code", "energy_above_hull_meV_per_atom": 0, "magnetic_order": "none"}, "run_times": {"this_property": ["Our DFT code, r²SCAN single point with density of states (34 atoms, 4×4×4 k-mesh, 8×8×8 k-mesh for the density of states): 77 s on 16 vCPUs (AMD EPYC)."]}}